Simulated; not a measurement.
{"formula": "ScInSn2", "space_group": "P4/mmm", "property": "orbital make-up of the electronic states", "method": {"name": "r²SCAN, with Löwdin's projections of the states", "program": "our DFT code", "known_error": "In our tests on 61 crystals, our DFT code and VASP agreed within 0.05 eV on a centre and 1 point on a share nine times in ten, but another choice of orbitals often changes a share by 10 to 60% of itself, and typically moves a centre by 0.1 eV, or by 0.3 for an early metal's d and 0.7 for a metal's p."}, "notes": ["Our DFT code projects the states on free atoms' orbitals, made orthogonal by Löwdin's method, and our own script averages over energy, so counts and shares are approximate.", "A shell's centre is the mean energy of the middle 80% of its filled states, over all its element's atoms, and its marks are the means around their 10% and 90% points. Its count includes its share of the bonds, so a formally empty shell has one too.", "Energies are from the Fermi level, and states are counted down to −17 eV. A shell may have gaps between its marks, so its centre is a mean and needn't be a level. Weight in a distant band can pull a mark far out, and the centre too.", "Densities of states are of both spins, and are converged to about 5%, except beside narrow peaks and in dips. Those at the Fermi level are averaged over about 0.1 eV, so beside a steep edge they take in its tail.", "The rest of the states lies in shells that aren't named, such as most elements' outer s, or in no orbital, as between the atoms. Most metals' empty p shells aren't projected on, so their neighbours' counts and shares take in part of that weight.", "The d shell of Sc is wide enough to take in part of the neighbours' states, so its weight in the filled states and at the Fermi level can be too high.", "These states are calculated without spin–orbit coupling, which would split In 5p and Sn 5p.", "The remaining notes are on the crystal's structure and ground state.", "r²SCAN puts grey tin, the reference for Sn, about 0.1 eV per atom too far below white tin, the metal (against the real difference in Mehl et al., arXiv:2010.07168). So a metal's formation energy can be about 0.1 eV too high for each Sn atom, as our fit to measured intermetallics also finds, with a wide scatter. That changes its energy above the hull only where elemental Sn is a competing phase."], "structure": {"cell": {"a": 4.659, "c": 4.382}, "sites": [["Sc", "1a", 0, 0, 0], ["In", "1c", 0.5, 0.5, 0], ["Sn", "2e", 0, 0.5, 0.5]], "relaxed_in": "r²SCAN", "starting_structure": "a calculated one from the Alexandria database"}, "values": {"filled_shells": {"Sc 3d": {"electrons_per_atom": 1.9, "centre_eV": -2.09, "lower_mark_eV": -6.0, "upper_mark_eV": -0.3}, "In 5s": {"electrons_per_atom": 1.3, "centre_eV": -5.53, "lower_mark_eV": -9.7, "upper_mark_eV": -1.3}, "In 5p": {"electrons_per_atom": 2.0, "centre_eV": -4.09, "lower_mark_eV": -9.3, "upper_mark_eV": -0.8}, "Sn 5s": {"electrons_per_atom": 1.5, "centre_eV": -7.17, "lower_mark_eV": -10.2, "upper_mark_eV": -1.9}, "Sn 5p": {"electrons_per_atom": 2.6, "centre_eV": -3.47, "lower_mark_eV": -7.8, "upper_mark_eV": -0.9}}, "states_at_the_fermi_level_per_eV_per_atom": 0.44, "mean_states_per_eV_per_atom_in_ranges_from_the_fermi_level": {"−1.5 to 0 eV": 0.44, "−0.3 to 0 eV": 0.39, "0 to 0.3 eV": 0.55, "0 to 1.5 eV": 0.89}, "shares_at_the_fermi_level_percent": {"Sc 3d": 38, "Sn 5p": 32, "In 5p": 11, "Sn 5s": 8, "In 5s": 6, "the rest": 5}, "states_at_the_fermi_level_per_eV_per_atom_of_its_element": {"Sc 3d": 0.66, "In 5s": 0.1, "In 5p": 0.19, "Sn 5s": 0.072, "Sn 5p": 0.28}}, "ground_state": {"method": "r²SCAN", "program": "our DFT code", "energy_above_hull_meV_per_atom": 83, "magnetic_order": "none"}, "notes_on_the_results": {"notes": ["Within 1.5 eV of the Fermi level the density of states, per eV and atom and averaged over about 0.1 eV, is highest (1.45) at the upper end of that range. Within 1.5 eV of the Fermi level it is lowest (0.37) at −0.25 eV."]}, "run_times": {"this_property": ["Our DFT code, r²SCAN single point with density of states (4 atoms, 8×8×8 k-mesh, 2,940-point k-mesh for the density of states): 38 s on 4 vCPUs (Intel Xeon)."]}}